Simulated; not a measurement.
{"formula": "C18H12Cl2N2O4", "space_group": "P-1", "property": "band gap", "method": {"name": "HSE06, without phonons or spin–orbit coupling, but for the values that name the coupling", "program": "dft", "known_error": ""}, "notes": ["HSE06's band edges were sought on its k-mesh, at points where the ground state's bands lie at or near their edges, and where its own levels pointed to a narrower gap. So a place that symmetry doesn't fix is usually taken from those bands, and is only rough.", "Coordinates of k are in the reciprocal axes of the conventional cell."], "values": {"band_gap_eV": 1.71, "gap_type": "indirect", "valence_top_at": "near k = (0.18, −0.47, 0.33)", "conduction_bottom_at": "zone-boundary point k = (0.5, −0.5, 0)", "least_direct_gap_eV": 1.82, "least_direct_gap_at": "near k = (0.47, −0.57, 0.37)", "band_gap_with_spin_orbit_eV": 1.71}, "structure": {"cell": {"a": 3.741, "b": 9.692, "c": 11.175, "alpha": 111.87, "beta": 92.17, "gamma": 97.51}, "sites": [["C", "2i", 0.0098, 0.0361, 0.0645], ["C", "2i", 0.1718, 0.1919, 0.1303], ["C", "2i", 0.2673, 0.399, 0.3314], ["C", "2i", 0.2652, 0.8605, 0.4875], ["C", "2i", 0.3227, 0.8953, 0.3777], ["C", "2i", 0.377, 0.278, 0.0736], ["C", "2i", 0.4567, 0.9746, 0.6182], ["C", "2i", 0.4747, 0.5747, 0.8516], ["C", "2i", 0.4745, 0.4877, 0.2797], ["H", "2i", 0.0473, 0.8063, 0.7022], ["H", "2i", 0.0983, 0.0191, 0.8734], ["H", "2i", 0.207, 0.4358, 0.4313], ["H", "2i", 0.3125, 0.5074, 0.8944], ["H", "2i", 0.4245, 0.2278, 0.9724], ["H", "2i", 0.4022, 0.3987, 0.6595], ["O", "2i", 0.0746, 0.7466, 0.4898], ["O", "2i", 0.4011, 0.9417, 0.7146], ["N", "2i", 0.1235, 0.2572, 0.2573], ["Cl", "2i", 0.1137, 0.7695, 0.2273]], "relaxed_in": "r²SCAN+rVV10", "starting_structure": "a measured one from the Crystallography Open Database"}, "ground_state": {"method": "r²SCAN+rVV10", "program": "dft", "energy_above_hull_meV_per_atom": 308, "band_gap_eV": 0.99, "magnetic_order": "none"}, "notes_on_the_results": {"notes": ["Spin–orbit coupling doesn't change the gap in r²SCAN on this structure, and so is taken not to change HSE06's.", "The remaining notes are on the crystal's structure and ground state.", "Its volume ends 6% smaller than in the measured structure from which it began. The calculation leaves out thermal and zero-point expansion."]}, "run_times": {"this_property": ["HSE06 single point with band energies (38 atoms, 48 k-points, bands at 6 k-points): 21 s on 32 vCPUs (AMD EPYC).", "r²SCAN single point, 2 runs (38 atoms): 9 s (32 k-points) and 19 s (120 k-points) on 16 vCPUs (Intel Xeon).", "r²SCAN single point with band energies, 2 runs (38 atoms, 84 k-points): 18 s (bands at 53 k-points) and 32 s (bands at 194 k-points) on 16 vCPUs (Intel Xeon).", "r²SCAN+SOC single point with band energies (38 atoms, 48 k-points, with a search for the band edges over many further k-points): 26 s on 16 vCPUs (Intel Xeon).", "Together these used 39 vCPU-minutes.", "Of these, the runs added for a study of the band edges with spin–orbit coupling (methods run: r²SCAN, r²SCAN+SOC) used 28 vCPU-minutes.", "A calculation may also rest on runs that weren't added for it."]}}